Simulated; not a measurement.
{"formula": "Rb2LiGeI5", "space_group": "Cmc2_1", "property": "orbital make-up of the electronic states", "method": {"name": "r²SCAN+rVV10, with Löwdin's projections of the states", "program": "our DFT code", "known_error": "In our tests on 61 crystals, our DFT code and VASP agreed within 0.05 eV on a centre and 1 point on a share nine times in ten, but another choice of orbitals often changes a share by 10 to 60% of itself, and typically moves a centre by 0.1 eV, or by 0.3 for an early metal's d and 0.7 for a metal's p."}, "notes": ["Our DFT code projects the states on free atoms' orbitals, made orthogonal by Löwdin's method, and our own script averages over energy, so counts and shares are approximate.", "A shell's centre is the mean energy of the middle 80% of its filled states, over all its element's atoms, and its marks are the means around their 10% and 90% points. Its count includes its share of the bonds, so a formally empty shell has one too.", "Energies are from the valence-band top, and states are counted down to −17 eV. A shell may have gaps between its marks, so its centre is a mean and needn't be a level. Weight in a distant band can pull a mark far out, and the centre too.", "The shares of the highest filled and the lowest empty state are means over any states that are degenerate with them. Those within 0.3 eV can differ, since a flatter band nearby can outweigh that state.", "The rest of the states lies in shells that aren't named, such as most elements' outer s, or in no orbital, as between the atoms. Most metals' empty p shells aren't projected on, so their neighbours' counts and shares take in part of that weight.", "These states are calculated without spin–orbit coupling, which would split I 5p and Rb 4p.", "The remaining notes are on the crystal's structure and ground state.", "The gap of a halide in r²SCAN+rVV10 is typically 25 to 35% too narrow, by our tests.", "With spin–orbit coupling a gap in r²SCAN+rVV10 is usually too narrow, so it needn't be nearer the real one than the gap without."], "caution": "The crystal's structure or ground state is in some doubt; see the notes after the results.", "values": {"filled_shells": {"Rb 4p": {"electrons_per_atom": 6.0, "centre_eV": -9.98, "lower_mark_eV": -10.1, "upper_mark_eV": -9.8}, "Ge 4s": {"electrons_per_atom": 2.0, "centre_eV": -6.34, "lower_mark_eV": -9.0, "upper_mark_eV": -0.3}, "Ge 4p": {"electrons_per_atom": 1.8, "centre_eV": null, "lower_mark_eV": null, "upper_mark_eV": -1.8}, "I 5p": {"electrons_per_atom": 5.5, "centre_eV": -1.31, "lower_mark_eV": -2.7, "upper_mark_eV": -0.4}}, "shares_within_0.3_eV_of_the_valence_band_top_percent": {"I 5p": 85, "Ge 4s": 13, "Ge 4p": 1, "the rest": 2}, "shares_within_0.3_eV_of_the_conduction_band_bottom_percent": {"Ge 4p": 71, "I 5p": 17, "the rest": 12}, "shares_of_the_highest_filled_state_percent": {"I 5p": 79, "Ge 4s": 19, "Ge 4p": 1, "the rest": 1}, "shares_of_the_lowest_empty_state_percent": {"Ge 4p": 74, "I 5p": 13, "the rest": 13}}, "structure": {"cell": {"a": 4.574, "b": 20.923, "c": 14.572}, "sites": [["Rb", "4a", 0, 0.1043, 0], ["Rb", "4a", 0, 0.1288, 0.3808], ["Li", "4a", 0, 0.4339, 0.2334], ["Ge", "4a", 0, 0.2123, 0.6647], ["I", "4a", 0, 0.062, 0.6311], ["I", "4a", 0, 0.2784, 0.0278], ["I", "4a", 0, 0.3046, 0.3059], ["I", "4a", 0, 0.3486, 0.6857], ["I", "4a", 0, 0.4999, 0.39]], "relaxed_in": "r²SCAN+rVV10", "starting_structure": "a calculated one from the Alexandria database"}, "ground_state": {"method": "r²SCAN+rVV10", "program": "our DFT code", "energy_above_hull_meV_per_atom": 17, "magnetic_order": "none"}, "notes_on_the_results": {"notes": ["Part of Ge 4p lies far down, among the s bands, which pull its lower mark down to −10.0 eV, and can pull its centre too, which comes out at −3.22 eV, so neither is given as a value.", "The highest energy at which Rb 4p holds most of the states is −9.75 eV, and the next band begins 2.25 eV above that.", "The remaining notes are on the crystal's structure and ground state.", "The crystal's relaxation moved far from the starting structure."]}, "run_times": {"this_property": ["Our DFT code, r²SCAN+rVV10 single point with density of states (18 atoms, 108 k-points, 676-point k-mesh for the density of states): 7.7 min on 16 vCPUs (Intel Xeon)."]}}